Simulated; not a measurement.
{"series": "Pb adatoms on free-standing monolayers", "what_changes": "the monolayer", "about": "These values are gathered from the members' own records, and the series may have further members that aren't given here. A pair of members is compared in the methods that have both. The methods disagree on it if two put it in opposite orders, each by more than any stated margin, and it's otherwise too close to tell if one is within that margin. Signs are counted likewise. A percentage is null where the mean size is within the margin. Agreement between methods doesn't show that they're right.", "quantities": [{"quantity": "barrier for hopping, in the easiest direction, in eV", "methods_and_checks": ["Plane-wave PAW in the DFT code. Sites and paths were searched on a learned potential that was corrected to each member's first method, and were converged in every semilocal one, while any hybrid's values are single points. A barrier for hopping is the highest saddle on the lowest route that was found from the adatom's lowest site to a copy of it, less that site's energy. On flat faces, mostly of metals, r²SCAN+rVV10's barriers have a median error of 26% against 87 measurements, which misses our mark of 20%. Only 9 of them weren't on metals."], "members": [{"member": "graphene", "r²SCAN+rVV10": 0.012, "rev-vdW-DF2": 0.006, "PBEsol": 0.002}, {"member": "monolayer 1T-HfSe₂", "note": "Its own record lists a doubt.", "rev-vdW-DF2": 0.413, "PBEsol": 0.459}, {"member": "monolayer 1T-HfS₂", "note": "Its own record lists a doubt.", "r²SCAN+rVV10": 0.347, "rev-vdW-DF2": 0.355, "PBEsol": 0.405, "HSE06": 0.323}, {"member": "monolayer 1T-PtSe₂", "note": "Its own record lists a doubt.", "r²SCAN+rVV10": 0.056, "rev-vdW-DF2": 0.127, "PBEsol": 0.154}, {"member": "monolayer 1T-PtS₂", "note": "Its own record lists a doubt.", "r²SCAN+rVV10": 0.093, "rev-vdW-DF2": 0.067, "PBEsol": 0.064, "HSE06": 0.174}, {"member": "monolayer 1T-SnS₂", "note": "Its own record lists a doubt.", "r²SCAN+rVV10": 0.273, "rev-vdW-DF2": 0.297, "PBEsol": 0.319, "HSE06": 0.543}, {"member": "monolayer 1T-ZrS₂", "note": "Its own record lists a doubt.", "r²SCAN+rVV10": 0.406, "rev-vdW-DF2": 0.381, "PBEsol": 0.418, "HSE06": 0.41}, {"member": "monolayer MoSe₂", "r²SCAN+rVV10": 0.164, "rev-vdW-DF2": 0.126, "PBEsol": 0.099, "HSE06": 0.149}, {"member": "monolayer MoS₂", "r²SCAN+rVV10": 0.16, "rev-vdW-DF2": 0.127, "PBEsol": 0.084, "HSE06": 0.148}, {"member": "monolayer MoTe₂", "r²SCAN+rVV10": 0.124, "rev-vdW-DF2": 0.089, "HSE06": 0.093}, {"member": "monolayer WSe₂", "r²SCAN+rVV10": 0.244, "rev-vdW-DF2": 0.202, "PBEsol": 0.192, "HSE06": 0.259}, {"member": "monolayer WS₂", "r²SCAN+rVV10": 0.266, "rev-vdW-DF2": 0.227, "PBEsol": 0.2, "HSE06": 0.28}, {"member": "monolayer h-BN", "note": "Its own record lists a doubt.", "r²SCAN+rVV10": 0.159, "rev-vdW-DF2": 0.165, "PBEsol": 0.217, "HSE06": 0.134}], "agreement": {"margin": 0.02, "all methods": {"on_each_member's_sign": {"agree": 12, "disagree": 0, "too_close_to_tell": 1}, "on_each_pair's_order": {"agree": 59, "disagree": 11, "too_close_to_tell": 7}}, "r²SCAN+rVV10 against rev-vdW-DF2": {"on_each_member's_sign": {"agree": 11, "disagree": 0, "too_close_to_tell": 1}, "on_each_pair's_order": {"agree": 58, "disagree": 2, "too_close_to_tell": 6}, "mean_difference": 0.0113, "mean_absolute_difference_as_percent_of_the_mean_size": 16.3, "mean_absolute_difference_in_changes_between_members_as_percent_of_their_mean_size": 27.1}, "PBEsol against rev-vdW-DF2": {"on_each_member's_sign": {"agree": 11, "disagree": 0, "too_close_to_tell": 1}, "on_each_pair's_order": {"agree": 58, "disagree": 1, "too_close_to_tell": 7}, "mean_difference": 0.01, "mean_absolute_difference_as_percent_of_the_mean_size": 14.0, "mean_absolute_difference_in_changes_between_members_as_percent_of_their_mean_size": 25.8}, "HSE06 against rev-vdW-DF2": {"on_each_member's_sign": {"agree": 10, "disagree": 0}, "on_each_pair's_order": {"agree": 36, "disagree": 6, "too_close_to_tell": 3}, "mean_difference": 0.0477, "mean_absolute_difference_as_percent_of_the_mean_size": 29.6, "mean_absolute_difference_in_changes_between_members_as_percent_of_their_mean_size": 65.2}}}, {"quantity": "adsorption energy, in eV", "methods_and_checks": ["Plane-wave PAW in the DFT code. Sites and paths were searched on a learned potential that was corrected to each member's first method, and were converged in every semilocal one, while any hybrid's values are single points. An adsorption energy is from the clean slab and the free atom, and is negative where the atom binds. Against 26 measured adsorption energies of metal atoms, nearly all on metals, r²SCAN+rVV10's median error is 26% (0.53 eV; always guessing the measured median gives 15%), and it binds too strongly in 21. That misses our mark of 10%."], "members": [{"member": "graphene", "r²SCAN+rVV10": -0.469, "rev-vdW-DF2": -0.493, "PBEsol": -0.425}, {"member": "monolayer 1T-HfSe₂", "note": "Its own record lists a doubt.", "r²SCAN+rVV10": -1.9, "rev-vdW-DF2": -2.245, "PBEsol": -2.578, "HSE06+D3(BJ)": -1.991}, {"member": "monolayer 1T-HfS₂", "note": "Its own record lists a doubt.", "r²SCAN+rVV10": -1.89, "rev-vdW-DF2": -2.246, "PBEsol": -2.555, "HSE06+D3(BJ)": -1.884}, {"member": "monolayer 1T-PtSe₂", "note": "Its own record lists a doubt.", "r²SCAN+rVV10": -1.559, "rev-vdW-DF2": -1.783, "PBEsol": -1.87, "HSE06+D3(BJ)": -1.628}, {"member": "monolayer 1T-PtS₂", "note": "Its own record lists a doubt.", "r²SCAN+rVV10": -1.632, "rev-vdW-DF2": -1.817, "PBEsol": -1.859, "HSE06+D3(BJ)": -1.699}, {"member": "monolayer 1T-SnS₂", "note": "Its own record lists a doubt.", "r²SCAN+rVV10": -2.257, "rev-vdW-DF2": -2.785, "PBEsol": -2.81, "HSE06+D3(BJ)": -2.528}, {"member": "monolayer 1T-ZrS₂", "note": "Its own record lists a doubt.", "r²SCAN+rVV10": -2.374, "rev-vdW-DF2": -2.677, "PBEsol": -2.968, "HSE06+D3(BJ)": -2.332}, {"member": "monolayer MoSe₂", "r²SCAN+rVV10": -1.051, "rev-vdW-DF2": -1.08, "PBEsol": -1.082, "HSE06+D3(BJ)": -1.285}, {"member": "monolayer MoS₂", "r²SCAN+rVV10": -1.11, "rev-vdW-DF2": -1.165, "PBEsol": -1.124, "HSE06+D3(BJ)": -1.31}, {"member": "monolayer MoTe₂", "r²SCAN+rVV10": -1.13, "rev-vdW-DF2": -1.142, "PBEsol": -1.2, "HSE06+D3(BJ)": -1.402}, {"member": "monolayer WSe₂", "r²SCAN+rVV10": -0.923, "rev-vdW-DF2": -0.944, "PBEsol": -0.93, "HSE06+D3(BJ)": -1.172}, {"member": "monolayer WS₂", "r²SCAN+rVV10": -0.947, "rev-vdW-DF2": -0.993, "PBEsol": -0.954, "HSE06+D3(BJ)": -1.165}, {"member": "monolayer h-BN", "note": "Its own record lists a doubt.", "r²SCAN+rVV10": -0.527, "rev-vdW-DF2": -0.489, "PBEsol": -0.429, "HSE06+D3(BJ)": -0.566}], "agreement": {"margin": 0.02, "all methods": {"on_each_member's_sign": {"agree": 13, "disagree": 0}, "on_each_pair's_order": {"agree": 72, "disagree": 2, "too_close_to_tell": 4}}, "rev-vdW-DF2 against r²SCAN+rVV10": {"on_each_member's_sign": {"agree": 13, "disagree": 0}, "on_each_pair's_order": {"agree": 74, "disagree": 1, "too_close_to_tell": 3}, "mean_difference": -0.161, "mean_absolute_difference_as_percent_of_the_mean_size": 12.2, "mean_absolute_difference_in_changes_between_members_as_percent_of_their_mean_size": 27.4}, "PBEsol against r²SCAN+rVV10": {"on_each_member's_sign": {"agree": 13, "disagree": 0}, "on_each_pair's_order": {"agree": 74, "disagree": 0, "too_close_to_tell": 4}, "mean_difference": -0.232, "mean_absolute_difference_as_percent_of_the_mean_size": 18.6, "mean_absolute_difference_in_changes_between_members_as_percent_of_their_mean_size": 45.6}, "HSE06+D3(BJ) against r²SCAN+rVV10": {"on_each_member's_sign": {"agree": 12, "disagree": 0}, "on_each_pair's_order": {"agree": 62, "disagree": 1, "too_close_to_tell": 3}, "mean_difference": -0.138, "mean_absolute_difference_as_percent_of_the_mean_size": 10.2, "mean_absolute_difference_in_changes_between_members_as_percent_of_their_mean_size": 19.5}}}]}